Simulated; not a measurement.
{"formula": "Zr5Zn3", "space_group": "Cmmm", "property": "orbital make-up of the electronic states", "method": {"name": "r²SCAN, with Löwdin's projections of the states", "program": "our DFT code", "known_error": "In our tests on 61 crystals, our DFT code and VASP agreed within 0.05 eV on a centre and 1 point on a share nine times in ten, but another choice of orbitals often changes a share by 10 to 60% of itself, and typically moves a centre by 0.1 eV, or by 0.3 for an early metal's d and 0.7 for a metal's p."}, "notes": ["Our DFT code projects the states on free atoms' orbitals, made orthogonal by Löwdin's method, and our own script averages over energy, so counts and shares are approximate.", "A shell's centre is the mean energy of the middle 80% of its filled states, over all its element's atoms, and its marks are the means around their 10% and 90% points. Its count includes its share of the bonds, so a formally empty shell has one too.", "In our tests against measurement (in arXiv:1505.05245 and arXiv:2007.11150), r²SCAN put the d states of Zn and Cd 1.6 to 3.2 eV too high.", "Energies are from the Fermi level, and states are counted down to −17 eV. A shell may have gaps between its marks, so its centre is a mean and needn't be a level. Weight in a distant band can pull a mark far out, and the centre too.", "Densities of states are of both spins, and are converged to about 5%, except beside narrow peaks and in dips. Those at the Fermi level are averaged over about 0.1 eV, so beside a steep edge they take in its tail.", "The rest of the states lies in shells that aren't named, such as most elements' outer s, or in no orbital, as between the atoms. Most metals' empty p shells aren't projected on, so their neighbours' counts and shares take in part of that weight."], "caution": "The crystal's structure or ground state is in some doubt; see the notes after the results.", "structure": {"cell": {"a": 7.634, "b": 9.058, "c": 4.544}, "sites": [["Zr", "2a", 0, 0, 0], ["Zr", "4e", 0.25, 0.25, 0], ["Zr", "4h", 0.2734, 0, 0.5], ["Zn", "2b", 0.5, 0, 0], ["Zn", "4j", 0, 0.2298, 0.5]], "relaxed_in": "r²SCAN", "starting_structure": "a calculated one from the Alexandria database"}, "values": {"filled_shells": {"Zr 4d": {"electrons_per_atom": 3.4, "centre_eV": -1.42, "lower_mark_eV": -4.0, "upper_mark_eV": -0.3}, "Zn 3d": {"electrons_per_atom": 9.9, "centre_eV": -7.08, "lower_mark_eV": -7.3, "upper_mark_eV": -6.9}}, "states_at_the_fermi_level_per_eV_per_atom": 0.74, "mean_states_per_eV_per_atom_in_ranges_from_the_fermi_level": {"−1.5 to 0 eV": 0.99, "−0.3 to 0 eV": 0.85, "0 to 0.3 eV": 0.84, "0 to 1.5 eV": 0.78}, "shares_at_the_fermi_level_percent": {"Zr 4d": 83, "Zn 3d": 1, "the rest": 16}, "states_at_the_fermi_level_per_eV_per_atom_of_its_element": {"Zr 4d": 0.98, "Zn 3d": 0.014}}, "ground_state": {"method": "r²SCAN", "program": "our DFT code", "energy_above_hull_meV_per_atom": 89, "magnetic_order": "none"}, "notes_on_the_results": {"notes": ["Within 1.5 eV of the Fermi level the density of states, per eV and atom and averaged over about 0.1 eV, is highest (1.25) at −0.75 eV. It stays above half of that from −2.23 to +0.88 eV, which reaches beyond those 1.5 eV. Within 1.5 eV of the Fermi level it is lowest (0.52) at +1.45 eV.", "The remaining notes are on the crystal's structure and ground state.", "Another structure of this formula, one from Alexandria in space group P4/mmm, lies 76 meV per atom below the crystal."]}, "run_times": {"this_property": ["Our DFT code, r²SCAN single point with density of states (8 atoms, 288 k-points, 1,815-point k-mesh for the density of states): 18 s on 16 vCPUs (Intel Xeon)."]}}